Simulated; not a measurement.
{"formula": "Bi2(SO4)3", "space_group": "R-3", "property": "spin–orbit splittings at the band edges", "method": {"name": "r²SCAN with spin–orbit coupling", "program": "dft", "known_error": "In our tests on 11 semiconductors with no atom heavier than tellurium, r²SCAN's split-off energies were typically 5% under the measured ones (in Carrier and Wei, arXiv:cond-mat/0403409), while its gaps are usually too narrow, and its spin splittings have had only one test against measurement (Sakano et al., arXiv:1205.3005)."}, "notes": ["The bands, and so the gap, were made self-consistent with spin–orbit coupling, with no atom moved.", "The crystal has an inversion, which with time reversal keeps every level twofold, so no band's spins are split.", "The remaining notes are on the crystal's structure and ground state.", "With spin–orbit coupling a gap in r²SCAN is usually too narrow, so it needn't be nearer the real one than the gap without."], "values": {"r²SCAN_gap_without_the_coupling_eV": 5.05, "r²SCAN_gap_with_the_coupling_eV": 3.77, "valence_top_at": "Γ", "conduction_bottom_at": "Γ", "valence_spin_splitting_meV": 0, "valence_spin_splitting_coefficient_α_eV_Å": 0, "conduction_spin_splitting_meV": 0, "conduction_spin_splitting_coefficient_α_eV_Å": 0}, "structure": {"cell": {"a": 9.114, "c": 24.011}, "sites": [["Bi", "6c", 0, 0, 0.1417], ["Bi", "6c", 0, 0, 0.3501], ["S", "18f", 0.0068, 0.2849, 0.7489], ["O", "18f", 0.006, 0.787, 0.1949], ["O", "18f", 0.0263, 0.2213, 0.0848], ["O", "18f", 0.0662, 0.4971, 0.0619], ["O", "18f", 0.091, 0.2215, 0.7105]], "relaxed_in": "r²SCAN", "starting_structure": "a calculated one from the Alexandria database"}, "ground_state": {"method": "r²SCAN", "program": "dft", "energy_above_hull_meV_per_atom": 25, "magnetic_order": "none"}, "notes_on_the_results": {"notes": ["Without the coupling, neither edge is a threefold level that lies clear of the other bands, so no split-off energy is given.", "The remaining notes are on the crystal's structure and ground state.", "The crystal lies 25 meV per atom above another structure of this formula, one from the Materials Project in space group C2/c.", "Without spin–orbit coupling, a wide gap in r²SCAN of an oxide of Bi is typically within about 10% of the measured edge of absorption."]}, "run_times": {"this_property": ["r²SCAN+SOC single point with band energies (34 atoms, 16 k-points, with a search for the band edges over many further k-points): 23 s on 16 vCPUs (AMD EPYC)."]}}